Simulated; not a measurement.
{"conductor": "Rh (fcc)", "boundary": "Σ9 (221)[1-10] symmetric tilt boundary", "disorientation_deg": 38.9, "guest": "B", "series": ["The resistance that guests add to the Σ9 (221)[1-10] symmetric tilt boundary of Rh (fcc)", "The resistance that B adds to conductors' grain boundaries"], "method": "Landauer transmission at zero bias between two semi-infinite perfect crystals, from plane-wave PAW DFT in our DFT code, in r²SCAN, PBEsol and LAK (the meta-GGA of Lebeda, Aschebrock and Kümmel), all on one structure. The junction's potential comes from a slab of 79 atoms, with about 15 Å or more of each crystal, k-points that span 38 Å or more, a Gaussian smearing of 0.1 eV and no search for lower electronic states. Each crystal's potential comes from a bulk run of its own. The plane waves fade out smoothly around 450 eV in r²SCAN, 360 eV in PBEsol and 570 eV in LAK. The conductance per area, G, is averaged over the electrons' energies at 300 K, with the atoms at rest, and is summed over 858 inequivalent k-points in r²SCAN, which the program refined. With G₁ and G₂ the perfect crystals' ballistic conductances, the specific resistance is 1/G − (1/G₁ + 1/G₂)/2, a formula that takes the arriving electrons' directions to be randomised. 1 fΩ m² is 10⁻¹⁵ Ω m². Those sizes and methods are of the cell with 4.62 guests per nm². The clean boundary has the same cutoffs, in its own repeat.", "structure_found_by": "The clean boundary is flat, ordered and at 0 K. 1,850 trials on interatomic potentials, ranked by the learned potential PET-MAD, proposed its forms. r²SCAN relaxed the best in a periodic bicrystal, whose boundaries are about 12 Å apart, and this is the lowest that ended soundly, or the simplest that ties with it. It was then set between two perfect crystals at r²SCAN's lattice, which were held at the offset of that bicrystal's grains, and r²SCAN relaxed the 19 Å between them again, in a slab with about 7 Å or more of each. At 1.15 guests per nm², a learned potential proposed the guest's sites, r²SCAN relaxed 6 of them, and the lowest sound one was taken. Each denser cell starts from that site in a smaller repeat, with no new search, so it needn't be the lowest form at its coverage, and whether it would form wasn't calculated. Every cell was relaxed as a bicrystal with guests at one of its two boundaries, whose grains could part and slide, and then between perfect crystals as the clean one was. The guests are an ordered array, and not a random one. The dilute guest had no moment over 0.1 μB, so no cell has spin.", "tests": "On 15 ordered grain boundaries in 11 conductors, 25 Å of each crystal in the slab changed the resistance by at most 0.5%. Relaxing a region about 10 Å thicker around each of those boundaries changed its resistance by at most 2%. As a second code, SIESTA with TBtrans repeated 200 of our smaller ordered boundaries in PBEsol, on the same structures and by the same formula. Of those, 95 had a guest, and 183 were drawn at random. It gave no result on 2 more. Our DFT code's whole resistance differed from SIESTA's by a median 1.3%, and by at most 20%. In seven null tests, in which the guest was the host's own atom in a shaken supercell, the resistance came within 1.5% of the clean boundary's, and our margin for a real change is twice that. Without the refined run, what the guests add in the main method moved by a median 0.2% of the clean boundary's resistance, and by at most 3%, in 51 cells of 19 cases. A null test at copper's coherent twin was then 3.6% off, so without that run the margin is 7% at a boundary that reflects under a tenth.", "lab_check": "We found no usable measurement of what a known amount of an impurity adds to a boundary's resistance. On elemental metals' clean boundaries this method missed its lab check, as in earlier studies, since real polycrystals resisted up to several times as much.", "the_dilute_site": {"about": "In r²SCAN, PBEsol and RPBE, on r²SCAN's structures, scaled to each method's lattice, at a fixed length and at 0 K. A negative energy favours the boundary over the guest's lowest site in the bulk. In 20 tests, twice the area moved such an energy by about 0.04 eV on average (3 to 6% of the mean size), and by 0.2 eV at most. The lab check above isn't of these energies.", "sort": "an added atom", "distance_from_the_boundary's_plane_A": 0.47, "segregation_energy_eV": {"r²SCAN": -1.08, "PBEsol": -1.26, "RPBE": -0.91}}, "by_coverage": [{"guests_per_nm2": 1.15, "guests'_spacing_along_their_rows_and_between_those_A": [9.7, 9.0], "doubts": ["Some of these results are doubtful; see the notes after them."], "results": {"r²SCAN": {"specific_resistance_fOhm_m2": 0.419, "conductance_per_fOhm_m2": 1.16, "perfect_crystal's_ballistic_conductance_per_fOhm_m2": 2.26, "percent_of_channels_reflected": 48.6, "program's_estimate_of_the_k_sum's_error_in_the_conductance_percent": 0.8}, "PBEsol": {"specific_resistance_fOhm_m2": 0.422, "conductance_per_fOhm_m2": 1.153, "perfect_crystal's_ballistic_conductance_per_fOhm_m2": 2.24, "percent_of_channels_reflected": 48.6, "program's_estimate_of_the_k_sum's_error_in_the_conductance_percent": 0.8}, "LAK": {"specific_resistance_fOhm_m2": 0.411, "conductance_per_fOhm_m2": 1.175, "perfect_crystal's_ballistic_conductance_per_fOhm_m2": 2.27, "percent_of_channels_reflected": 48.3, "program's_estimate_of_the_k_sum's_error_in_the_conductance_percent": 0.9}}, "clean_boundary's_specific_resistance_fOhm_m2": {"r²SCAN": 0.404, "PBEsol": 0.407, "LAK": 0.397}, "added_resistance_fOhm_m2": {"r²SCAN": 0.015, "PBEsol": 0.015, "LAK": 0.015}, "added_as_percent_of_the_clean": {"r²SCAN": 4, "PBEsol": 4, "LAK": 4}, "agreement": "All 3 methods with a value have it raise the resistance, by 4%.", "in_r²SCAN": {"guest's_neighbours_within_1.25_times_its_shortest_bonds_A": {"Rh": [2.09, 2.13, 2.13, 2.22, 2.29, 2.29, 2.57, 2.57]}, "widening_over_the_clean_boundary_A": 0.05, "grains'_slide_from_the_start_A": 0.05, "largest_change_in_a_distance_under_3.5_A_from_the_start_A": 0.04, "guest's_Bader_charge_e": 0.17}, "notes_on_the_results": {"doubts": ["In r²SCAN and PBEsol and LAK this cell or the clean one lacks the second, refined self-consistent run, so their difference is less sure."]}}, {"guests_per_nm2": 2.31, "guests'_spacing_along_their_rows_and_between_those_A": [5.4, 8.1], "doubts": ["Some of these results are doubtful; see the notes after them."], "results": {"r²SCAN": {"specific_resistance_fOhm_m2": 0.438, "conductance_per_fOhm_m2": 1.135, "perfect_crystal's_ballistic_conductance_per_fOhm_m2": 2.25, "percent_of_channels_reflected": 49.7, "program's_estimate_of_the_k_sum's_error_in_the_conductance_percent": 0.9}, "PBEsol": {"specific_resistance_fOhm_m2": 0.441, "conductance_per_fOhm_m2": 1.128, "perfect_crystal's_ballistic_conductance_per_fOhm_m2": 2.24, "percent_of_channels_reflected": 49.7, "program's_estimate_of_the_k_sum's_error_in_the_conductance_percent": 0.8}, "LAK": {"specific_resistance_fOhm_m2": 0.43, "conductance_per_fOhm_m2": 1.15, "perfect_crystal's_ballistic_conductance_per_fOhm_m2": 2.27, "percent_of_channels_reflected": 49.4, "program's_estimate_of_the_k_sum's_error_in_the_conductance_percent": 0.8}}, "clean_boundary's_specific_resistance_fOhm_m2": {"r²SCAN": 0.404, "PBEsol": 0.407, "LAK": 0.397}, "added_resistance_fOhm_m2": {"r²SCAN": 0.033, "PBEsol": 0.033, "LAK": 0.033}, "added_as_percent_of_the_clean": {"r²SCAN": 8, "PBEsol": 8, "LAK": 8}, "agreement": "All 3 methods with a value have it raise the resistance, by 8%.", "in_r²SCAN": {"guest's_neighbours_within_1.25_times_its_shortest_bonds_A": {"Rh": [2.09, 2.13, 2.13, 2.24, 2.28, 2.28, 2.57, 2.57]}, "widening_over_the_clean_boundary_A": 0.1, "grains'_slide_from_the_start_A": 0.09, "largest_change_in_a_distance_under_3.5_A_from_the_start_A": 0.15, "guest's_Bader_charge_e": 0.16}, "notes_on_the_results": {"doubts": ["In r²SCAN and PBEsol and LAK this cell or the clean one lacks the second, refined self-consistent run, so their difference is less sure."]}}, {"guests_per_nm2": 4.62, "guests'_spacing_along_their_rows_and_between_those_A": [2.7, 8.1], "doubts": ["Some of these results are doubtful; see the notes after them."], "results": {"r²SCAN": {"specific_resistance_fOhm_m2": 0.472, "conductance_per_fOhm_m2": 1.093, "perfect_crystal's_ballistic_conductance_per_fOhm_m2": 2.26, "percent_of_channels_reflected": 51.6, "program's_estimate_of_the_k_sum's_error_in_the_conductance_percent": 0.8}, "PBEsol": {"specific_resistance_fOhm_m2": 0.473, "conductance_per_fOhm_m2": 1.088, "perfect_crystal's_ballistic_conductance_per_fOhm_m2": 2.24, "percent_of_channels_reflected": 51.5, "program's_estimate_of_the_k_sum's_error_in_the_conductance_percent": 0.8}, "LAK": {"specific_resistance_fOhm_m2": 0.469, "conductance_per_fOhm_m2": 1.101, "perfect_crystal's_ballistic_conductance_per_fOhm_m2": 2.28, "percent_of_channels_reflected": 51.7, "program's_estimate_of_the_k_sum's_error_in_the_conductance_percent": 0.8}}, "clean_boundary's_specific_resistance_fOhm_m2": {"r²SCAN": 0.404, "PBEsol": 0.407, "LAK": 0.397}, "added_resistance_fOhm_m2": {"r²SCAN": 0.068, "PBEsol": 0.066, "LAK": 0.072}, "added_as_percent_of_the_clean": {"r²SCAN": 17, "PBEsol": 16, "LAK": 18}, "agreement": "All 3 methods with a value have it raise the resistance, by 16% to 18%.", "in_r²SCAN": {"guest's_neighbours_within_1.25_times_its_shortest_bonds_A": {"Rh": [2.1, 2.15, 2.15, 2.27, 2.27, 2.27, 2.61, 2.61]}, "widening_over_the_clean_boundary_A": 0.17, "grains'_slide_from_the_start_A": 0.12, "largest_change_in_a_distance_under_3.5_A_from_the_start_A": 0.18, "guest's_Bader_charge_e": 0.21}, "notes_on_the_results": {"doubts": ["In r²SCAN and PBEsol and LAK this cell or the clean one lacks the second, refined self-consistent run, so their difference is less sure."]}}], "the_boundary": {"about": "In r²SCAN, for the clean boundary in the periodic bicrystal. A bond joins atoms within 3.24 Å. An atom is disturbed if its neighbours lie, as a root mean square, over a tenth of the shortest bond from their places in either grain.", "lattice_constants_A": [3.801, 3.801, 3.801], "energy_J_m2": 1.179, "excess_volume_A3_per_A2": 0.27, "repeat's_area_A2": 21.7, "the_boundary's_plane_is": "a glide plane", "disturbed_atoms_per_nm2": 36.9, "net_bonds_missing_per_nm2": 27.7, "shortest_distances_A": {"bicrystal": {"Rh–Rh": 2.49}, "bulk": {"Rh–Rh": 2.69}}}, "structure_at_4.62_guests_per_nm2": {"guest's_place_among_the_atoms_between_counted_from_0": 15, "repeat_in_the_plane_A": [[2.6874, 0.0, 0.0], [0.0, 8.0623, 0.0]], "lower_crystal": {"fills_the_heights_below_A": 2.664, "vectors_A": [[-2.6874, 0.0, 0.0], [0.0, -8.0623, 0.0], [1.3437, 2.2395, 0.6334]], "atoms_A": [["Rh", 2.015, 6.043, 6.148]]}, "atoms_between_A": [["Rh", 0.671, 2.903, 2.977], ["Rh", 2.015, 5.143, 3.614], ["Rh", 0.671, 7.376, 4.245], ["Rh", 2.015, 1.553, 4.875], ["Rh", 0.671, 3.808, 5.509], ["Rh", 2.015, 6.04, 6.161], ["Rh", 0.671, 0.217, 6.775], ["Rh", 2.015, 2.46, 7.38], ["Rh", 0.671, 4.696, 8.066], ["Rh", 2.015, 6.944, 8.675], ["Rh", 0.671, 1.129, 9.29], ["Rh", 2.015, 3.357, 9.978], ["Rh", 0.671, 5.586, 10.685], ["Rh", 2.015, 7.912, 11.182], ["Rh", 0.671, 1.973, 11.848], ["B", 2.015, 4.214, 11.896], ["Rh", 2.015, 6.207, 12.981], ["Rh", 0.671, 3.919, 13.543], ["Rh", 2.015, 1.625, 14.147], ["Rh", 0.671, 7.499, 14.832], ["Rh", 2.015, 5.263, 15.487], ["Rh", 0.671, 3.011, 16.102], ["Rh", 2.015, 0.79, 16.715], ["Rh", 0.671, 6.611, 17.368], ["Rh", 2.015, 4.35, 17.992], ["Rh", 0.671, 2.119, 18.632], ["Rh", 2.015, 7.945, 19.264], ["Rh", 0.671, 5.703, 19.882], ["Rh", 2.015, 3.467, 20.528], ["Rh", 0.671, 1.228, 21.154], ["Rh", 2.015, 7.046, 21.794]], "upper_crystal": {"fills_the_heights_above_A": 22.108, "vectors_A": [[2.6874, 0.0, 0.0], [0.0, 8.0623, 0.0], [-1.3437, -2.2395, 0.6334]], "atoms_A": [["Rh", 0.671, 2.124, 18.624]]}}, "run_times": ["r²SCAN relaxation between two leads, in our DFT code (52 atoms): 14 s on one H200.", "r²SCAN relaxation of a bicrystal and its third vector, in our DFT code, 4 runs (76 to 153 atoms): 35 to 369 s each on 32 vCPUs (AMD EPYC, AMD EPYC 9755, Intel Xeon).", "r²SCAN relaxation between two leads, in our DFT code, 3 runs (53 to 209 atoms): 146 to 481 s each on 32 vCPUs (AMD EPYC, AMD EPYC 9755).", "r²SCAN transmission in our DFT code, 2 runs (78 to 313 atoms): 41 to 248 s each on one H100.", "PBEsol transmission in our DFT code (313 atoms): 221 s on one H100.", "LAK transmission in our DFT code (313 atoms): 277 s on one H100.", "PBEsol transmission in our DFT code, 3 runs (78 to 157 atoms): 704 to 3,856 s each on 32 vCPUs (AMD EPYC 9755, Intel Xeon).", "LAK transmission in our DFT code, 3 runs (78 to 157 atoms): 751 to 3,588 s each on 32 vCPUs (AMD EPYC 9755, Intel Xeon).", "r²SCAN transmission in our DFT code, 2 runs (79 to 157 atoms): 877 to 1,839 s each on 32 vCPUs (AMD EPYC).", "r²SCAN relaxation of a bicrystal and its third vector, in our DFT code, 2 runs (38 to 39 atoms): 23 to 99 s each on 16 vCPUs (AMD EPYC, Intel Xeon 6975P-C)."]}